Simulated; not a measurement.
{"formula": "Sc3IrO", "space_group": "Cmcm", "property": "orbital make-up of the electronic states", "method": {"name": "r²SCAN, with Löwdin's projections of the states", "program": "our DFT code", "known_error": "In our tests on 61 crystals, our DFT code and VASP agreed within 0.05 eV on a centre and 1 point on a share nine times in ten, but another choice of orbitals often changes a share by 10 to 60% of itself, and typically moves a centre by 0.1 eV, or by 0.3 for an early metal's d and 0.7 for a metal's p."}, "notes": ["Our DFT code projects the states on free atoms' orbitals, made orthogonal by Löwdin's method, and our own script averages over energy, so counts and shares are approximate.", "A shell's centre is the mean energy of the middle 80% of its filled states, over all its element's atoms, and its marks are the means around their 10% and 90% points. Its count includes its share of the bonds, so a formally empty shell has one too.", "What a shell has below the lowest energy that is counted, as in the 2s bands of N, O and F, is left out, so its count can be short.", "Energies are from the Fermi level, and states are counted down to −12 eV. A shell may have gaps between its marks, so its centre is a mean and needn't be a level. Weight in a distant band can pull a mark far out, and the centre too.", "Densities of states are of both spins, and are converged to about 5%, except beside narrow peaks and in dips. Those at the Fermi level are averaged over about 0.1 eV, so beside a steep edge they take in its tail.", "The rest of the states lies in shells that aren't named, such as most elements' outer s, or in no orbital, as between the atoms. Most metals' empty p shells aren't projected on, so their neighbours' counts and shares take in part of that weight.", "The d shell of Sc is wide enough to take in part of the neighbours' states, so its weight in the filled states and at the Fermi level can be too high.", "These states are calculated without spin–orbit coupling, which would split Ir 5d."], "caution": "The crystal's structure or ground state is in some doubt; see the notes after the results.", "values": {"filled_shells": {"Sc 3d": {"electrons_per_atom": 1.8, "centre_eV": -2.33, "lower_mark_eV": -6.0, "upper_mark_eV": -0.3}, "Ir 5d": {"electrons_per_atom": 8.1, "centre_eV": -3.05, "lower_mark_eV": -3.7, "upper_mark_eV": -2.1}, "O 2p": {"electrons_per_atom": 5.0, "centre_eV": -6.27, "lower_mark_eV": -6.8, "upper_mark_eV": -5.0}}, "states_at_the_fermi_level_per_eV_per_atom": 0.68, "mean_states_per_eV_per_atom_in_ranges_from_the_fermi_level": {"−1.5 to 0 eV": 0.49, "−0.3 to 0 eV": 0.56, "0 to 0.3 eV": 0.85, "0 to 1.5 eV": 0.67}, "shares_at_the_fermi_level_percent": {"Sc 3d": 71, "Ir 5d": 11, "O 2p": 1, "the rest": 17}, "states_at_the_fermi_level_per_eV_per_atom_of_its_element": {"Sc 3d": 0.81, "Ir 5d": 0.36, "O 2p": 0.034}}, "structure": {"cell": {"a": 3.294, "b": 11.535, "c": 8.476}, "sites": [["Sc", "4c", 0, 0.0531, 0.25], ["Sc", "8f", 0, 0.3665, 0.0598], ["Ir", "4c", 0, 0.74, 0.25], ["O", "4a", 0, 0, 0]], "relaxed_in": "r²SCAN", "starting_structure": "a calculated one from the Alexandria database"}, "ground_state": {"method": "r²SCAN", "program": "our DFT code", "energy_above_hull_meV_per_atom": 40, "magnetic_order": "none"}, "notes_on_the_results": {"notes": ["Within 1.5 eV of the Fermi level the density of states, per eV and atom and averaged over about 0.1 eV, is highest (0.94) at the upper end of that range. Within 1.5 eV of the Fermi level it is lowest (0.33) at −1.25 eV.", "The remaining notes are on the crystal's structure and ground state.", "Another structure of this formula, one built by analogy with a form of Sc₃AuO, in space group R-3c, lies 21 meV per atom below the crystal."]}, "run_times": {"this_property": ["Our DFT code, r²SCAN single point with density of states (10 atoms, 605 k-points, 3,528-point k-mesh for the density of states): 31 s on 16 vCPUs (AMD EPYC)."]}}